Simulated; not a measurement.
{"formula": "CrPt5", "space_group": "P-62m", "property": "relaxed structure and formation energy", "method": {"name": "r²SCAN", "program": "dft", "known_error": "On magnetic metals in our tests, it missed measured formation enthalpies by 0.08 eV per atom and volumes by 2% on average. Its competing phases and elements may have used any of our builds. Put on one zero, their energies agreed within 0.13 meV per atom in nine of ten, but about one magnetic run in fifty ended in another state."}, "notes": ["A learned potential took the relaxation's first steps, and DFT finished it. No distortion of lower symmetry was looked for, except any that an order of spins or orbitals brings, so the crystal may be unstable against one.", "The values with spin–orbit coupling rest on a further run, with no atom moved and the spins started along c. All the others leave it out.", "The hull is built from a list of measured and predicted phases of these elements, in the same method. Most of those were relaxed by a learned potential and then loosely by DFT, which in a few left the potential's cell as it was.", "In our tests the cohesive energies of 22 transition metals missed by 0.4 eV per atom on average, and a compound carries its elements' errors in proportion.", "The states at the Fermi level are averaged over about 0.1 eV.", "A label such as Pt1 counts that element's sites, in the structure's order.", "The formation energy is relative to antiferromagnetic bcc Cr and fcc Pt.", "r²SCAN puts the magnetic metals Cr, Fe and Co too low in energy beside many of their compounds, so one that has been made can seem unstable, most of all where that element is among its competing phases. In our tests, the formation energies of CoSb, Co₂P, Zr₂Co, HfCo₂, FeGe, FeSi and Cr₃Si lay about 0.1 to 0.2 eV per atom above measured ones, but those of Pt's alloys with Cr or Fe (CrPt₃, FePt, FePt₃ and Fe₃Pt) lay about as far below.", "r²SCAN can give a metal moments that are too large, or that the real one lacks, and can choose the wrong order."], "structure": {"cell": {"a": 4.755, "c": 4.631}, "sites": [["Cr", "1a", 0, 0, 0], ["Pt", "2c", "1/3", "2/3", 0], ["Pt", "3g", 0.3345, 0, 0.5]], "relaxed_in": "r²SCAN", "before_relaxation": {"source": "a calculated one from the Alexandria database", "space_group": "P-62m", "cell": {"a": 4.792, "c": 4.624}, "sites": [["Cr", "1a", 0, 0, 0], ["Pt", "2c", "1/3", "2/3", 0], ["Pt", "3g", 0.3317, 0, 0.5]]}}, "values": {"formation_energy_eV_per_atom": -0.148, "energy_above_hull_meV_per_atom": 91, "cohesive_energy_eV_per_atom": 5.46, "band_gap_eV": 0.0, "states_at_fermi_level_per_eV_per_atom": 1.19, "unenhanced_sommerfeld_coefficient_mJ_per_K2_per_mol_of_atoms": 2.81, "density_g_per_cm3": 18.81, "volume_Å3_per_atom": 15.11, "magnetic_order": "antiferromagnetic", "kind_of_order_is_decided_in_this_method": true, "net_moment_μB_per_formula_unit": 0.0, "formation_energy_with_spin_orbit_eV_per_atom": -0.14, "band_gap_with_spin_orbit_eV": 0.0, "states_at_fermi_level_with_spin_orbit_per_eV_per_atom": 1.11, "dimensions_of_bonding": 3, "is_polar": false, "nearest_neighbours_Å": {"Pt–Pt": 2.74, "Cr–Pt": 2.75}, "neighbours": {"Cr": "12 Pt (6 at 2.75 and 6 at 2.81 Å) [anticuboctahedron]", "Pt1": "9 Pt (3 at 2.75 and 6 at 2.80 Å) and 3 Cr at 2.75 Å [anticuboctahedron]", "Pt2": "10 Pt (4 at 2.74, 2 at 2.75 and 4 at 2.80 Å) and 2 Cr at 2.81 Å [anticuboctahedron]"}, "lowest_mixture_of_other_formulas": [{"formula": "CrPt8", "space_group": "I4/mmm", "share_of_atoms": 0.6, "formation_energy_eV_per_atom": -0.17, "structure_is_by_analogy": true}, {"formula": "CrPt3", "space_group": "Pm-3m", "share_of_atoms": 0.4, "formation_energy_eV_per_atom": -0.334, "structure_is_from": "the Materials Project"}], "energy_above_that_mixture_meV_per_atom": 87}, "notes_on_the_results": {"notes": ["The crystal lies 91 meV per atom above another structure of this formula, one from Alexandria in space group Cmmm. That structure has a formation energy of −0.239 eV per atom and 15.0 Å³ per atom, and is listed with 6 atoms in its primitive cell. On its own mesh of k-points, that structure's gap is zero in r²SCAN."]}, "run_times": {"relaxation_and_ground_state": ["The learned potential PET-OMat, first guess at the structure, which DFT may not use (6 atoms): 7 s on 4 vCPUs (AMD EPYC).", "r²SCAN single point, 5 runs (spin-polarised): from 13 s (6 atoms, 5×5×5 k-mesh) to 70 s (6 atoms, 1,452 k-points) on 4 vCPUs (Intel Xeon), summing to 3.4 min.", "r²SCAN single point, 3 runs (12 atoms, spin-polarised): from 8 s (256 k-points, light settings) to 30 s (726 k-points) on 16 vCPUs, summing to 58 s.", "r²SCAN relaxation (6 atoms, 8×8×8 k-mesh, spin-polarised, 6 steps): 49 s on 4 vCPUs (Intel Xeon).", "r²SCAN relaxation, 2 runs (spin-polarised): 11 s (12 atoms, 256 k-points, 5 steps) and 17 s (6 atoms, 1,452 k-points, 4 steps) on 16 vCPUs.", "r²SCAN single point with band energies (12 atoms, 726 k-points, bands at 114 k-points, spin-polarised): 63 s on 16 vCPUs (Intel Xeon).", "r²SCAN single point with density of states (12 atoms, 144 k-points, 1,152-point k-mesh for the density of states, spin-polarised): 34 s on 16 vCPUs (Intel Xeon).", "r²SCAN+SOC single point with density of states (12 atoms, 144 k-points, 1,152-point k-mesh for the density of states): 21 s on 16 vCPUs (AMD EPYC).", "Together these used 72 vCPU-minutes."]}}